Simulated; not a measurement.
{"formula": "RbY(SeO3)2", "space_group": "Pnma", "property": "effective masses", "method": {"name": "r²SCAN without spin–orbit coupling or phonons, as the bare bands' conductivity masses, averaged over each edge's carriers at 300 K", "program": "The DFT code and BoltzTraP2 26.3.1"}, "notes": ["A carrier's mass is the harmonic mean over directions.", "The distance to the next band is the least at one k-point, among the states within 0.1 eV of the edge.", "Coordinates of k are in the reciprocal axes of the conventional cell.", "The remaining notes are on the crystal's structure and ground state.", "The gap in r²SCAN is typically 20 to 30% too narrow, by our tests."], "caution": "Some of these results are doubtful; see the notes after them.", "values": {"electron_mass_mₑ": 3.9, "electron_masses_by_direction_mₑ": {"along b": 2.3, "along c": 4.7, "along a": 8.0}, "electron_density_of_states_mass_mₑ": 8.6, "effective_density_of_conduction_states_at_300_K_per_cm3": 6.3e+20, "conduction_bottom_at": "near k = (0, 0.1, 0.4)", "distance_to_the_next_conduction_band_eV": 0.0, "hole_mass_mₑ": 2.6, "hole_masses_by_direction_mₑ": {"along a": 1.5, "along c": 2.9, "along b": 6.8}, "hole_density_of_states_mass_mₑ": 3.0, "effective_density_of_valence_states_at_300_K_per_cm3": 1.3e+20, "valence_top_at": "Γ", "distance_to_the_next_valence_band_eV": 0.08}, "structure": {"cell": {"a": 13.838, "b": 5.78, "c": 8.812}, "sites": [["Rb", "4c", 0.1265, 0.25, 0.009], ["Y", "4c", 0.399, 0.25, 0.1904], ["Se", "4c", 0.2028, 0.25, 0.4824], ["Se", "4c", 0.4379, 0.25, 0.7856], ["O", "4c", 0.3191, 0.25, 0.4172], ["O", "4c", 0.4749, 0.25, 0.9677], ["O", "8d", -0.0001, 0.5216, 0.2122], ["O", "8d", 0.205, 0.0211, 0.6029]], "relaxed_in": "r²SCAN", "starting_structure": "a measured one from the Crystallography Open Database"}, "ground_state": {"method": "r²SCAN", "program": "dft", "energy_above_hull_meV_per_atom": 0, "magnetic_order": "none"}, "notes_on_the_results": {"on_the_method": {"known_error": "We have no test on bands as narrow as its electrons', whose masses depend strongly on the functional, and whose real carriers often hop as small polarons, while in our tests the holes' masses of nine semiconductors were 13% off HSE06's."}}, "run_times": {"this_property": ["r²SCAN single point with band energies, 6 runs (40 atoms, 12 k-points): from 20 s (bands at 24 k-points) to 2.5 min (bands at 320 k-points) on 16 vCPUs (AMD EPYC), summing to 8.0 min.", "r²SCAN single point with band energies (40 atoms, 12 k-points, bands at 1 k-point): 22 s on 4 vCPUs (AMD EPYC).", "BoltzTraP2, band interpolation and Boltzmann transport (40 atoms, 12 bands, 658 irreducible k-points): 15 s on 4 vCPUs (AMD EPYC).", "Together these used 2.2 vCPU-hours."]}}